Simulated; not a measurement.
{"formula": "YTe3", "space_group": "Cmcm", "property": "the elastic constants, and the bulk, shear and Young's moduli, in a hybrid", "method": {"name": "small strains in a hybrid, starting from the crystal as relaxed in HSEsol", "program": "dft", "run_in": "HSEsol", "as_run": ["The DFT code strained the relaxed crystal in HSEsol. Its stresses are corrected for a coarse k-mesh by runs of r²SCAN. r²SCAN has next to no gap there, so a second coarse mesh checks that correction."], "by_quantity": ["bulk modulus: HSEsol, Hill's mean"], "in_general": "The crystal is strained slightly along each independent direction, in the hybrid that relaxed it and its own magnetic order. Each cell's atoms are relaxed on a coarse k-mesh, and r²SCAN's change of stress on a fine one corrects for that, except in a magnetic or correlated insulator, or where a strain nearly closes r²SCAN's gap. The moduli are Hill's means at 0 K. The DFT code relaxes the crystal and each strained cell's atoms, and gives the stresses. Our own scripts combine them and fit the constants.", "caveats": ["Those differ slightly, which adds to the error of any difference between the runs, and can by itself fail a check."]}, "caution": "Some of these results are doubtful; see the notes after them.", "values": {"bulk_modulus_in_GPa": 43, "shear_modulus_in_GPa": 25, "Young's_modulus_in_GPa": 62}, "structure": {"cell": {"a": 4.272, "b": 25.481, "c": 4.269}, "sites": [["Y", "4c", 0, 0.17, 0.25], ["Te", "4c", 0, 0.2939, 0.25], ["Te", "4c", 0, 0.5731, 0.25], ["Te", "4c", 0, 0.9271, 0.25]], "relaxed_in": "HSEsol", "starting_structure": "a calculated one from the Materials Project"}, "notes_on_the_results": {"notes": ["The DFT code strained the relaxed crystal in HSEsol. Its stresses are corrected for a coarse k-mesh by runs of r²SCAN. r²SCAN has next to no gap there, so a second coarse mesh checks that correction.", "Elastic constants in GPa (atoms relaxed under strains of about 2%, x along a and y in the plane of a and b): C₁₁ = 113, C₁₂ = 8.1, C₁₃ = 76.6, C₂₂ = 46.8, C₂₃ = 7.4, C₃₃ = 113, C₄₄ = 14.5, C₅₅ = 56.5, C₆₆ = 14.7.", "A polycrystal, by Hill's mean: bulk modulus 42.7 GPa, shear modulus 24.8 GPa, Young's modulus 62.3 GPa, Poisson's ratio 0.26. The crystal is so anisotropic that the mean is only a rough guide, since Reuss's and Voigt's bounds put the bulk modulus between 34.7 and 50.8 GPa and the shear modulus between 20.4 and 29.2 GPa.", "A strain moves atoms by up to 0.09 Å, so a constant may depend on the strain's size.", "With 100 k-points on the coarse mesh in place of 60, the bulk and shear moduli are 42.7 and 25.3 GPa, and single strains' stiffnesses move by up to 6%.", "Held at HSEsol's lattice and not its own, and with its atoms relaxed, r²SCAN gives a bulk modulus of 57.0 GPa and a shear modulus of 28.1 GPa."], "on_the_method": {"caveats": ["With 100 k-points on the coarse mesh in place of 60, the bulk and shear moduli are 42.7 and 25.3 GPa, and single strains' stiffnesses move by up to 6%."]}}, "run_times": {"this_calculation": ["r²SCAN relaxation in a fixed cell for the elastic constants, 7 runs (8 atoms, 16×16×16 k-mesh): from 3.0 min to 13 min (both of those: 5 steps) on 16 vCPUs, summing to 51 min.", "HSEsol relaxation in a fixed cell for the elastic constants, 6 runs (8 atoms, 60 k-points): from 4.9 min (4 steps) to 9.8 min (5 steps) on 16 vCPUs, summing to 43 min.", "r²SCAN single point for the elastic constants, 12 runs (8 atoms): from 7 s (60 k-points) to 19 s (100 k-points) on 4 vCPUs (Intel Xeon), summing to 2.6 min.", "r²SCAN single point for the elastic constants, 6 runs (8 atoms, 16×16×16 k-mesh): 62 s to 1.9 min each on 16 vCPUs, summing to 8.4 min.", "HSEsol single point for the elastic constants, 6 runs (8 atoms, 100 k-points): 2.0 to 4.5 min each on 16 vCPUs, summing to 16 min.", "Together these used 32 vCPU-hours."]}}